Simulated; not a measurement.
{"formula": "CaRhAs", "space_group": "I4_1md", "property": "plasma frequency and Fermi velocity", "method": {"name": "r²SCAN", "program": "The DFT code and BoltzTraP2 26.3.1", "known_error": "In our tests on 28 metals, its plasma frequencies missed the measured ones by 13% in the median and were mostly too high, most of all in the magnets Fe and FeSn, at 1.7 and 2.6 times the measured."}, "notes": ["BoltzTraP2 interpolated the bands from 2616 irreducible k-points. The sums over the Fermi surface are at 300 K, without spin–orbit coupling. The plasma frequency is Drude's, unscreened. All electrons are taken to have one mean free path λ, which isn't calculated. Correlations that make electrons heavier are left out."], "caution": "The crystal's structure or ground state is in some doubt; see the notes after the results.", "structure": {"cell": {"a": 4.25, "c": 13.856}, "sites": [["Ca", "4a", 0, 0, 0], ["Rh", "4a", 0, 0, 0.4122], ["As", "4a", 0, 0, 0.583]], "relaxed_in": "r²SCAN", "starting_structure": "a calculated one from the Open Quantum Materials Database"}, "values": {"plasma_frequency_eV": 3.3, "rms_fermi_velocity_1e5_m_per_s": 4.04, "resistivity_times_mean_free_path_1e-16_ohm_m2": 21.8, "lowest_plasma_frequency_eV": 3.25, "highest_plasma_frequency_eV": 3.32, "resistivity_times_mean_free_path_along_best_axis_1e-16_ohm_m2": 18.6, "resistivity_times_mean_free_path_along_worst_axis_1e-16_ohm_m2": 33.0}, "ground_state": {"method": "r²SCAN", "program": "dft", "energy_above_hull_meV_per_atom": 29, "magnetic_order": "none"}, "notes_on_the_results": {"notes": ["The plasma frequency is 3.32 eV in the ab plane and 3.25 along c, with a root mean square of 3.30. On their own k-mesh, these sums have 0.53 states per eV and atom at the Fermi level.", "The resistivity times λ is 18.6 × 10⁻¹⁶ Ω m² in the ab plane and 33.0 along c, with a harmonic mean of 21.8.", "The remaining notes are on the crystal's structure and ground state.", "Another structure of this formula, one from Alexandria in space group P-62m, lies 16 meV per atom below the crystal."]}, "run_times": {"this_property": ["r²SCAN single point with band energies, 2 runs (6 atoms, 400 k-points): 22 s (bands at 65 k-points) and 54 s (bands at 161 k-points) on 4 vCPUs (Intel Xeon).", "r²SCAN single point with band energies, 8 runs (6 atoms, 400 k-points): from 7 s (bands at 387 k-points) to 73 s (bands at 1,308 k-points) on 16 vCPUs, summing to 3.1 min.", "BoltzTraP2, band interpolation and Boltzmann transport, 5 runs (6 atoms, 4 bands): from 4 s (65 irreducible k-points) to 47 s (2,616 irreducible k-points) on 4 vCPUs (AMD EPYC), summing to 72 s.", "Together these used 60 vCPU-minutes."]}}